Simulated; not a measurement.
{"formula": "C12H10Br3N3O2", "space_group": "P-1", "property": "Bader charges", "method": {"name": "r²SCAN+rVV10, with Bader's analysis of the density", "program": "our DFT code", "known_error": "In our tests on over 100 crystals, our DFT code's and VASP's mean charges of an element differed by 0.01 e in the median, and by about 0.3 e at most, in perchlorates, where our DFT code's match a calculation with all the electrons."}, "notes": ["Sites are numbered by element in the order of the structure's list, and are given only where an element's atoms differ by 0.05 e or more.", "A Bader charge is not an oxidation state: in a salt it's usually smaller, and in an alloy it also counts how the atoms share the space.", "Our own script averages the atoms' charges, and gives any maximum of the density on a bond between two like atoms of a non-metal or metalloid to those atoms."], "caution": "The crystal's structure or ground state is in some doubt; see the notes after the results.", "structure": {"cell": {"a": 7.275, "b": 9.707, "c": 10.575, "alpha": 88.63, "beta": 74.32, "gamma": 71.86}, "sites": [["C", "2i", 0.1063, 0.2345, 0.4699], ["C", "2i", 0.1067, 0.1752, 0.3533], ["C", "2i", 0.1855, 0.3475, 0.4696], ["C", "2i", 0.2119, 0.1495, 0.1144], ["C", "2i", 0.2204, 0.2338, 0.0044], ["C", "2i", 0.2364, 0.3484, 0.2358], ["C", "2i", 0.2366, 0.0005, 0.0972], ["C", "2i", 0.2349, 0.1735, 0.8824], ["C", "2i", 0.2409, 0.4085, 0.3516], ["C", "2i", 0.2559, 0.029, 0.8678], ["C", "2i", 0.2554, 0.4323, 0.1176], ["C", "2i", 0.2608, 0.9359, 0.973], ["H", "2i", 0.0387, 0.0924, 0.3496], ["H", "2i", 0.0391, 0.193, 0.5605], ["H", "2i", 0.1919, 0.3936, 0.5602], ["H", "2i", 0.2375, 0.4299, 0.9287], ["H", "2i", 0.2412, 0.2404, 0.7989], ["H", "2i", 0.2836, 0.5063, 0.345], ["H", "2i", 0.2821, 0.7261, 0.0273], ["H", "2i", 0.2887, 0.7537, 0.8664], ["H", "2i", 0.3323, 0.6706, 0.5441], ["H", "2i", 0.4755, 0.6523, 0.4052], ["O", "2i", 0.2795, 0.5516, 0.1203], ["O", "2i", 0.3617, 0.7234, 0.4656], ["N", "2i", 0.1888, 0.2219, 0.2356], ["N", "2i", 0.2276, 0.3732, 0.0127], ["N", "2i", 0.3005, 0.7913, 0.9515], ["Br", "2i", 0.2702, 0.5378, 0.7342], ["Br", "2i", 0.2739, 0.8679, 0.23], ["Br", "2i", 0.3098, 0.9458, 0.6961]], "relaxed_in": "r²SCAN+rVV10", "starting_structure": "a measured one from the Crystallography Open Database"}, "values": {"mean_charges_e": {"C": 0.33, "H": 0.33, "O": -1.22, "N": -1.33, "Br": -0.25}, "charges_of_unlike_sites_e": {"C1": 0.05, "C2": 0.43, "C3": 0.0, "C4": 0.39, "C5": 0.49, "C6": 0.41, "C7": -0.05, "C8": 0.07, "C9": 0.04, "C10": -0.09, "C11": 1.59, "C12": 0.61, "H1": 0.15, "H2": 0.11, "H3": 0.13, "H4": 0.49, "H5": 0.11, "H6": 0.15, "H7": 0.5, "H8": 0.45, "H9": 0.58, "H10": 0.58, "Br1": -0.72, "Br2": 0.01, "Br3": -0.04}, "mean_basin_volumes_Å3": {"C": 9.2, "H": 4.2, "O": 19.7, "N": 13.2, "Br": 34.7}}, "ground_state": {"method": "r²SCAN+rVV10", "program": "our DFT code", "energy_above_hull_meV_per_atom": 262, "magnetic_order": "none"}, "notes_on_the_results": {"notes": ["The remaining notes are on the crystal's structure and ground state.", "Its volume ends 5% smaller than in the measured structure from which it began. The calculation leaves out thermal and zero-point expansion.", "In our tests on crystals of molecules, so narrow a gap in r²SCAN+rVV10 was typically 25 to 40% narrower than HSE06's, which may itself be too narrow."]}, "run_times": {"this_property": ["Our DFT code, r²SCAN+rVV10 single point with Bader charges (60 atoms, 60 k-points): 42 s on 16 vCPUs (AMD EPYC)."]}}